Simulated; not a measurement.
{"formula": "Na3BiSc2Se6", "space_group": "C2/m", "property": "Bader charges", "method": {"name": "r²SCAN, with Bader's analysis of the density", "program": "our DFT code", "known_error": "In our tests on over 100 crystals, our DFT code's and VASP's mean charges of an element differed by 0.01 e in the median, and by about 0.3 e at most, in perchlorates, where our DFT code's match a calculation with all the electrons."}, "notes": ["A Bader charge is not an oxidation state: in a salt it's usually smaller, and in an alloy it also counts how the atoms share the space.", "Our own script averages the atoms' charges, and gives any maximum of the density on a bond between two like atoms of a non-metal or metalloid to those atoms.", "The values leave out spin–orbit coupling."], "caution": "The crystal's structure or ground state is in some doubt; see the notes after the results.", "values": {"mean_charges_e": {"Na": 0.86, "Bi": 1.21, "Sc": 1.83, "Se": -1.24}, "mean_basin_volumes_Å3": {"Na": 9.7, "Bi": 22.6, "Sc": 11.0, "Se": 36.4}}, "structure": {"cell": {"a": 6.986, "b": 12.108, "c": 7.294, "beta": 108.76}, "sites": [["Na", "2a", 0, 0, 0], ["Na", "4g", 0, 0.3394, 0], ["Bi", "2d", 0, 0.5, 0.5], ["Sc", "4h", 0, 0.1677, 0.5], ["Se", "4i", 0.223, 0, 0.7242], ["Se", "8j", 0.2487, 0.1759, 0.2753]], "relaxed_in": "r²SCAN", "starting_structure": "a calculated one from the Alexandria database"}, "ground_state": {"method": "r²SCAN", "program": "our DFT code", "energy_above_hull_meV_per_atom": 10, "magnetic_order": "none"}, "notes_on_the_results": {"notes": ["The remaining notes are on the crystal's structure and ground state.", "Spin–orbit coupling narrows the gap in r²SCAN little, if at all. In our tests on such compounds of Pb, Bi or Po, that gap was typically 20 to 30% narrower than HSE06's, which may itself be too wide."]}, "run_times": {"this_property": ["Our DFT code, r²SCAN single point with Bader charges (12 atoms, 135 k-points): 59 s on 4 vCPUs (Intel Xeon)."]}}